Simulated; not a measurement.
{"formula": "Ba4Bi2N", "space_group": "I4/mmm", "property": "relaxed structure and formation energy", "method": {"name": "r²SCAN+rVV10", "program": "dft"}, "notes": ["A learned potential took the relaxation's first steps, and DFT finished it. No distortion of lower symmetry was looked for, except any that an order of spins or orbitals brings, so the crystal may be unstable against one.", "The hull is built from a list of measured and predicted phases of these elements, in the same method. Most of those were relaxed by a learned potential and then loosely by DFT, which in a few left the potential's cell as it was.", "Without spin–orbit coupling, which lowers free atoms of Tl, Pb, Bi and Po, the cohesive energy is too high.", "The states at the Fermi level are averaged over about 0.1 eV.", "A label such as Ba1 counts that element's sites, in the structure's order.", "The formation energy is relative to bcc Ba, rhombohedral Bi and N₂ molecules.", "Our list of phases has no other structure of this formula, so none was compared.", "r²SCAN+rVV10 can give a metal moments that are too large, or that the real one lacks, and can choose the wrong order."], "caution": "Some of these results are doubtful; see the notes after them.", "values": {"formation_energy_eV_per_atom": -1.026, "energy_above_hull_meV_per_atom": 86, "cohesive_energy_eV_per_atom": 3.71, "band_gap_eV": 0.0, "states_at_fermi_level_per_eV_per_atom": 0.45, "unenhanced_sommerfeld_coefficient_mJ_per_K2_per_mol_of_atoms": 1.06, "density_g_per_cm3": 6.24, "volume_Å3_per_atom": 37.32, "magnetic_order": "ferromagnetic", "kind_of_order_is_decided_in_this_method": false, "net_moment_μB_per_formula_unit": 0.69, "formation_energy_with_spin_orbit_eV_per_atom": -1.028, "band_gap_with_spin_orbit_eV": 0.0, "states_at_fermi_level_with_spin_orbit_per_eV_per_atom": 0.39, "dimensions_of_bonding": 3, "is_polar": false, "nearest_neighbours_Å": {"Ba–N": 2.65, "Ba–Bi": 3.59}, "neighbours": {"Ba1": "2 N at 2.65 Å (180° apart) and 4 Bi at 3.70 Å", "Ba2": "1 N at 3.11 Å and 5 Bi (1 at 3.59 and 4 at 3.79 Å)", "Bi": "9 Ba (1 at 3.59, 4 at 3.70 and 4 at 3.79 Å)", "N": "6 Ba (4 at 2.65 and 2 at 3.11 Å) [NBa₆ octahedron, uneven bonds]"}, "shortest_distances_of_other_pairs_Å": {"Ba–Ba": 3.75}, "lowest_mixture_of_other_formulas": [{"formula": "Ba3BiN", "space_group": "P6_3/mmc", "share_of_atoms": 0.571, "formation_energy_eV_per_atom": -1.087, "structure_is_from": "the Materials Project"}, {"formula": "Ba5Bi4", "space_group": "Cmce", "share_of_atoms": 0.386, "formation_energy_eV_per_atom": -1.187, "structure_is_by_analogy": true}, {"formula": "BaN2", "space_group": "C2/c", "share_of_atoms": 0.043, "formation_energy_eV_per_atom": -0.758, "structure_is_from": "the Materials Project"}], "energy_above_that_mixture_meV_per_atom": 86}, "structure": {"cell": {"a": 5.31, "c": 18.532}, "sites": [["Ba", "4c", 0, 0.5, 0], ["Ba", "4e", 0, 0, 0.1676], ["Bi", "4e", 0, 0, 0.3611], ["N", "2a", 0, 0, 0]], "relaxed_in": "r²SCAN+rVV10", "before_relaxation": {"source": "a calculated one from the Alexandria database", "space_group": "I4/mmm", "cell": {"a": 5.425, "c": 18.642}, "sites": [["Ba", "4c", 0, 0.5, 0], ["Ba", "4e", 0, 0, 0.166], ["Bi", "4e", 0, 0, 0.3613], ["N", "2a", 0, 0, 0]]}}, "notes_on_the_results": {"notes": ["The values with spin–orbit coupling rest on a further run, with no atom moved and the spins started along c. All the others leave it out. The coupling's change in the states at the Fermi level is only rough, above all near a band's edge, since its tetrahedra aren't corrected for the bands' curvature.", "The magnetic order is undecided, since the lowest states are too close to rank with confidence."], "on_the_method": {"known_error": "On compounds with a large volume per atom in our tests, it missed measured formation enthalpies by 0.06 eV per atom and volumes by 1.7% on average. Its competing phases and elements may have used any of our builds. Put on one zero, their energies agreed within 0.13 meV per atom in nine of ten, but about one magnetic run in fifty ended in another state."}}, "run_times": {"relaxation_and_ground_state": ["The learned potential PET-MAD, first guess at the structure, which DFT may not use (7 atoms): 13 s on 4 vCPUs (AMD EPYC).", "r²SCAN+rVV10 single point, 5 runs (7 atoms): from 6 s (36 k-points, spin-polarised) to 25 s (256 k-points, spin-polarised, light settings) on 4 vCPUs (Intel Xeon), summing to 68 s.", "r²SCAN+rVV10 single point, 5 runs (spin-polarised, light settings): from 7 s (7 atoms, 8×8×8 k-mesh) to 31 s (28 atoms, 128 k-points) on 16 vCPUs, summing to 87 s.", "r²SCAN+rVV10 relaxation, 3 runs (spin-polarised): from 13 s (7 atoms, 147 k-points, 6 steps) to 30 s (14 atoms, 196 k-points, 3 steps) on 16 vCPUs, summing to 60 s.", "r²SCAN+rVV10 single point with band energies, 2 runs (7 atoms, 392 k-points, spin-polarised): 9 s (bands at 11 k-points) and 35 s (bands at 87 k-points) on 16 vCPUs.", "r²SCAN+rVV10 single point with density of states (7 atoms, 64 k-points, 512-point k-mesh for the density of states, spin-polarised): 22 s on 16 vCPUs (Intel Xeon).", "r²SCAN+rVV10+SOC single point with density of states (7 atoms, 64 k-points, 512-point k-mesh for the density of states): 32 s on 16 vCPUs (Intel Xeon).", "Together these used 71 vCPU-minutes."]}}